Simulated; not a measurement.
{"formula": "CsSrTmBr6", "space_group": "P312", "property": "band gap", "method": {"name": "HSE06, without phonons or spin–orbit coupling", "program": "our DFT code"}, "notes": ["HSE06's band edges were sought on its k-mesh, at points where the ground state's bands lie at or near their edges, and where its own levels pointed to a narrower gap. So a place that symmetry doesn't fix is usually taken from those bands, and is only rough.", "Real 4f levels can lie within the gap, and absorb light below it.", "Coordinates of k are in the reciprocal axes of the conventional cell.", "The remaining notes are on the crystal's structure and ground state.", "Tm is calculated as trivalent, with its 4f electrons held in the core, so their moment and levels are left out. Its PAW file is pslibrary's, regenerated with an added f projector that was set by agreement with VASP.", "Tm's empty 4f level may really lie below the conduction band, and narrow the gap."], "structure": {"cell": {"a": 7.619, "c": 7.394}, "sites": [["Cs", "1a", 0, 0, 0], ["Sr", "1d", "1/3", "2/3", 0.5], ["Tm", "1f", "2/3", "1/3", 0.5], ["Br", "6l", 0.3927, 0.0269, 0.7213]], "relaxed_in": "r²SCAN+rVV10", "starting_structure": "a calculated one from the Alexandria database"}, "values": {"band_gap_eV": 6.04, "gap_type": "indirect", "valence_top_at": "near k = (0.32, 0.32, 0.13)", "conduction_bottom_at": "Γ", "least_direct_gap_eV": 6.11, "least_direct_gap_at": "Γ"}, "ground_state": {"method": "r²SCAN+rVV10", "program": "our DFT code", "energy_above_hull_meV_per_atom": 53, "band_gap_eV": 5.36, "magnetic_order_without_4f_moments": "none"}, "notes_on_the_results": {"on_the_method": {"known_error": "In our tests on 19 halides to which it gave over 6 eV, HSE06 was 2 eV narrower than the measured gap on average."}}, "run_times": {"this_property": ["Our DFT code, HSE06 single point with band energies (9 atoms, 3×3×3 k-mesh, bands at 5 k-points): 2.0 min on 16 vCPUs (Intel Xeon)."]}}